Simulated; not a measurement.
{"formula": "Sc3ZrTi", "space_group": "Amm2", "property": "magnetic ground state among collinear orders", "method": {"name": "r²SCAN", "program": "dft", "known_error": "On metals with no moment on V to Ni or in an f shell in our tests, it told rightly whether a magnet has a net moment or is an antiferromagnet in 4 of 7, gave moments to 7 of 18 that have no magnetic order, and made weak magnets' moments several times too large. Its competing phases and elements may have used any of our builds. Put on one zero, their energies agreed within 0.13 meV per atom in nine of ten, but about one magnetic run in fifty ended in another state."}, "notes": ["The moments are spins alone, and a site's is that within a sphere whose radius is about 0.4 of its atom's shortest bond.", "A label such as Sc1 counts that element's sites, in the structure's order.", "The polarisation is averaged over about 0.1 eV.", "r²SCAN can give a metal moments that are too large, or that the real one lacks, and can choose the wrong order."], "caution": "Some of these results are doubtful; see the notes after them.", "structure": {"cell": {"a": 3.136, "b": 4.963, "c": 14.738}, "sites": [["Sc", "2a", 0, 0, 0], ["Sc", "2a", 0, 0, 0.207], ["Sc", "2b", 0.5, 0, 0.3934], ["Zr", "2b", 0.5, 0, 0.6224], ["Ti", "2a", 0, 0, 0.8009]], "relaxed_in": "r²SCAN", "starting_structure": "a calculated one from the Alexandria database"}, "values": {"magnetic_order": "ferrimagnetic", "kind_of_order_is_decided_in_this_method": true, "net_moment_μB_per_formula_unit": 0.15, "magnetisation_T": 0.015, "site_moments_μB": {"Sc1": 0.26, "Sc2": 0.04, "Sc3": 0.12, "Zr": 0.18, "Ti": -0.66}, "spin_polarisation_at_fermi_level_percent": 41, "list_of_orders": [{"order": "the ground state's order (spins opposed in all of the Sc1–Ti pairs at 2.93 Å, none of the Ti–Ti pairs at 3.14 Å, none at 4.96 Å and all of the Sc1–Ti pairs at 5.08 Å)", "energy_meV_per_magnetic_atom": 0}, {"order": "spins opposed in all of the Sc1–Ti pairs at 2.93 Å, none of the Ti–Ti pairs at 3.14 Å, none at 4.96 Å and none of the Sc1–Ti pairs at 5.08 Å", "energy_meV_per_magnetic_atom": 10.2}, {"order": "spins opposed in all of the Ti–Ti pairs at 3.14 Å and none at 4.96 Å (0.1 μB on Sc and 0.8 μB on Ti)", "energy_meV_per_magnetic_atom": 31}]}, "ground_state": {"method": "r²SCAN", "program": "dft", "energy_above_hull_meV_per_atom": 78}, "notes_on_the_results": {"notes": ["By their coarse meshes of k-points, the list's energies can be several meV off.", "The sites' moments are largely cancelled by an opposed spin that is spread over the other atoms and between them.", "This is the lowest state found from 12 collinear starts. The list's distances and energies, per Ti, are from rougher runs with fewer k-points, on the structure relaxed from parallel spins. Some spins of a parallel start turned over by themselves, so there is no relaxed parallel state to compare with. The list leaves out further states, from +44 up."]}}